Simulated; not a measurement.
{"formula": "Ti3GaC", "space_group": "Pmmm", "property": "Bader charges", "method": {"name": "r²SCAN, with Bader's analysis of the density", "program": "our DFT code", "known_error": "In our tests on over 100 crystals, our DFT code's and VASP's mean charges of an element differed by 0.01 e in the median, and by about 0.3 e at most, in perchlorates, where our DFT code's match a calculation with all the electrons."}, "notes": ["Sites are numbered by element in the order of the structure's list, and are given only where an element's atoms differ by 0.05 e or more.", "A Bader charge is not an oxidation state: in a salt it's usually smaller, and in an alloy it also counts how the atoms share the space.", "Our own script averages the atoms' charges, and gives any maximum of the density on a bond between two like atoms of a non-metal or metalloid to those atoms.", "Electrons between the atoms, as in an electride, count as an atom's unless the density has a maximum there."], "caution": "The crystal's structure or ground state is in some doubt; see the notes after the results.", "structure": {"cell": {"a": 3.058, "b": 4.094, "c": 5.736}, "sites": [["Ti", "1a", 0, 0, 0], ["Ti", "2t", 0.5, 0.5, 0.2517], ["Ga", "1c", 0, 0, 0.5], ["C", "1e", 0, 0.5, 0]], "relaxed_in": "r²SCAN", "starting_structure": "a calculated one from the Alexandria database"}, "values": {"mean_charges_e": {"Ti": 1.16, "Ga": -1.27, "C": -2.22}, "charges_of_unlike_sites_e": {"Ti1": 0.98, "Ti2": 1.26}, "mean_basin_volumes_Å3": {"Ti": 11.8, "Ga": 23.4, "C": 13.1}}, "ground_state": {"method": "r²SCAN", "program": "our DFT code", "energy_above_hull_meV_per_atom": 112, "magnetic_order": "antiferromagnetic"}, "notes_on_the_results": {"notes": ["The remaining notes are on the crystal's structure and ground state.", "The crystal lies 112 meV per atom above another structure of this formula, one from OQMD in space group Cmcm.", "Only some starts reach its moments, and DFT often gives such a metal moments that the real one lacks, so this one's may not be real."]}, "run_times": {"this_property": ["Our DFT code, r²SCAN single point with Bader charges (10 atoms, 576 k-points, spin-polarised): 36 s on 16 vCPUs (Intel Xeon)."]}}